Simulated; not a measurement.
{"formula": "LaPdAs", "space_group": "P6_3/mmc", "property": "barrier to an atom's migration", "of": {"atom": "As", "mechanism": "interstitial", "path": "the easiest"}, "method": {"name": "r²SCAN in a supercell, on paths from nudged elastic bands in the learned potential PET-MAD", "program": "The DFT code, with UPET 0.3.1 and ASE 3.30 for the paths", "known_error": ""}, "notes": ["The barrier is the least energy, above the lowest form of one isolated interstitial, at which the hops that were found join into an endless path. The energy to make the interstitial, its binding to other defects, and zero-point motion are left out.", "The supercell has 54 atoms and repeats every 11.1 Å, with the crystal's lattice held. The interstitial is neutral, since the crystal is a metal.", "The potential's own figures, the hops' lengths and the size corrections come from structures that the learned potential PET-MAD relaxed and DFT didn't. The potential was trained on r²SCAN.", "Each energy has its own size correction, for the strain between the defect and its periodic copies, which the potential finds in a cell of 324 atoms.", "The search follows a limited number of forms and hops, and can miss a lower path.", "Fixed settings of the search for hops, unless a run says otherwise: BFGS relaxes the defect's forms to 0.015 eV/Å or for 150 steps, whichever comes first. Each hop is first relaxed halfway along, in up to 5 of the roomiest ways past the atoms in between. Only hops that may bear on a barrier, and a few more, get a band, by one of those ways. Another way gets one only if its middle lies below that band's top, so a lower way can be missed. A band starts with 5 to 9 images between its ends, and has springs of 1 eV/Å² and the improved tangent. FIRE moves it to 0.3 eV/Å or for 25 steps, and then, with its top image climbing and looser limits for the others, to 0.04 eV/Å or for 80 steps. A band that passes a resting place is split there. A top image that hasn't settled is then moved on its own, by BFGS. A hop is given up if its ends relax to other places, if over 0.12 eV/Å is left on its top image, or if an atom jumps over 2.2 Å between images. In a larger cell BFGS relaxes each form and saddle to 0.01 eV/Å or for 110 steps, with a saddle kept from moving along its unstable mode, or along its band if none is found. It counts as lost there if its fastest atom's distance to one of its 4 nearest neighbours changes by over 0.3 Å. Any band still running 120 minutes into the search is stopped, and so is any relaxation at 180 minutes.", "Fixed settings of the denser bands in PET-MAD: up to 12 hops that still have no saddle, and may decide the easiest path or the barrier that was asked for, get such bands from two starts, and keep the lower. Those have 7 to 35 images between their ends, whatever number the run has set, and springs of 5 eV/Å². FIRE moves them whole for up to 250 steps, and only then do their top images climb, by BFGS. They are given up 220 minutes into the search, and in this potential the search's other two limits on time are 180 minutes longer than usual.", "Fixed settings of DFT's correction of a hop: it takes up to 10 quasi-Newton steps, which start from the potential's force constants and move no atom over 0.2 Å. They end once the next is predicted to change the energy by under 0.02 eV, or 0.06 after the last that is allowed, and that change is added. A saddle whose first forces reach 0.15 eV/Å (rms) is also tested by a step off it, if any step is left."], "values": {"barrier_eV": 0.48, "path_crosses_the_crystal": "in all three directions", "hops_calculated_in_DFT": [{"between": "two like forms of the interstitial", "atoms_move_by_Å": [2.95, 1.22, 1.22], "saddle_above_the_lowest_form_eV": 0.48}], "neighbours_of_the_atom_that_moves_farthest": {"at_the_limiting_saddle": "2 Pd at 2.48 Å, 2 As at 2.68 Å and 2 La at 2.71 Å", "nearest_other_atom_there": "La at 3.62 Å", "nearest_Pd_there_had_they_not_moved": "2.37 Å"}, "size_correction_in_the_barrier_eV": 0.01, "by_the_learned_potential_alone": {"barrier_eV": 0.51, "energies_along_the_limiting_hop_without_size_correction_eV": [0.0, 0.21, 0.37, 0.5, 0.38, 0.22, 0.0], "limiting_hop_bows_by_Å": 0.0}}, "structure": {"cell": {"a": 4.407, "c": 8.007}, "sites": [["La", "2a", 0, 0, 0], ["Pd", "2c", "1/3", "2/3", 0.25], ["As", "2d", "1/3", "2/3", 0.75]], "relaxed_in": "r²SCAN", "starting_structure": "a calculated one from the Materials Project"}, "ground_state": {"method": "r²SCAN", "program": "dft", "energy_above_hull_meV_per_atom": 0, "magnetic_order": "none"}, "notes_on_the_results": {"notes": ["As the potential relaxes it, without DFT, the interstitial is a pair of As atoms 2.47 Å apart, in place of one on a site of As.", "On the potential's interstitial and saddle, r²SCAN found forces of 0.10 eV/Å (rms). Relaxing them in r²SCAN moved atoms by up to 0.09 Å. That took 1 step for the interstitial and 1 step for the saddle.", "Of 2 candidate hops, the potential has a finished band for each. With no correction for the cell's size, it has the limiting hop's top at 0.50 eV. The lowest hop that this calculation left to the potential is one in which 3 atoms move, but not in step, by 4.41, 1.22 and 1.22 Å, with its top at 1.05 eV.", "In the supercell the potential has 0.50 eV for the saddle that limits its own easiest path, and on the same structures, with no atom moved, a second potential, PET-OMat, has 0.44 eV."]}, "run_times": {"this_property": ["The learned potential PET-MAD, relaxations and nudged elastic bands for an interstitial's hops, then single points of the smaller cell in PET-OMat (55 atoms, at least 2 paths, minima and saddles relaxed again with 325 atoms): 2.2 min on 16 vCPUs (Intel Xeon).", "The learned potential PET-MAD, finite-difference Hessian to precondition DFT's steps, 2 runs (55 atoms): 56 to 69 s each on 4 vCPUs (AMD EPYC).", "r²SCAN single point, 4 runs (55 atoms, 50 k-points): 42 to 81 s each on 16 vCPUs (AMD EPYC), summing to 4.2 min.", "Together these used 1.8 vCPU-hours."]}}